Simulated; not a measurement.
{"step": "MoO(NH)Cl2* → MoONCl2* + H*", "face": "β-Mo₂N(001)", "about": "Part of a network of reactions for the thermal atomic layer deposition of Mo2N on itself. The slab was cut from the crystal at rev-vdW-DF2's lattice (a = 4.244, c = 7.987 Å), and is 10.3 Å thick, with its lowest 67% of atoms held and Mo and N outermost. In rev-vdW-DF2 it had the lowest surface energy of 12 endings with the film's own formula, of 8 low-index faces that aren't polar, each in its smallest cell. In rev-vdW-DF2's tests of this slab with Cl, CO and an adatom, a finer k-mesh than the energies' moved an energy of adsorption by up to 0.03 eV (1.3%), a wider cell (where the site was the same) by 0.01 eV (0.4%), and more held layers by 0.01 eV (0.6%), where the percentages are of those energies' mean size. In rev-vdW-DF2 3.5% of the bulk crystal's phonon modes are imaginary, down to 125i cm⁻¹, so it may distort, though this slab didn't. By that functional's static energies this ending would take up more N wherever the film is stable, so a lone fragment here binds to a face that would probably be partly covered. Vibrations are taken on a rigid slab, so by the reduced mass the stretch of a bond to one of its N, other than H's, can be a quarter or more too low. The film is taken to be this form of the crystal, though it may grow in another, or be amorphous.", "method": "Plane-wave PAW DFT in our DFT code. rev-vdW-DF2 made the structures and vibrations, from starts that learned potentials proposed, and r²SCAN+rVV10, optB88-vdW and RPBE are single points on those structures. optB88-vdW is close kin to rev-vdW-DF2, so their agreement shows little, and RPBE has no dispersion, so it binds large fragments too weakly. A star marks what is adsorbed. Each fragment is alone in its cell on a clean face, where a film that grows is crowded and rough. Energies are electronic, with no zero-point energy unless they say so. The slab is Mo72N36, with its lowest 72 atoms held, in a cell of 1.08 nm² by 25 Å, with a dipole correction. Its k-mesh is 2×2 shifted for structures and 3×3 shifted for energies, which are extrapolated from a Gaussian smearing of 0.2 eV. Each energy had a search for lower electronic states. rev-vdW-DF2's also tested for a magnet, and the other methods have spin only where it found one. Wavenumbers are with the slab held still, so by the reduced mass the stretch of a bond to one of its atoms is too low, by up to about half where that atom is much the lighter. Reactants and products are each at their lowest found, and apart, from runs that aren't among those timed here. Atoms count as bonded within 1.22 times the sum of their covalent radii plus 0.1 Å, and hollows of different stacking aren't told apart.", "search": "The learned potential PET-MAD began 18 scans and 40 guesses with the bonds half made, and refined the lowest, which it also tried at 24 other places. Another learned potential climbed from 32 copies of the lowest tops. DFT tried 2 of the lowest paths, and a lower one may exist. Moves between sites and conformers are taken to be faster than the step. One calculator jumped between all these structures, which is the likely cause of any warning on its trajectory's energy.", "known_errors": ["Against 15 barriers of small molecules on Ru, Rh, Ir and NiAl, derived from measurements (three are those of functionals that match molecular beams, one of them RPBE), the mean absolute error was 0.41 eV (46% of the mean size) in rev-vdW-DF2, 0.50 (55%) in r²SCAN+rVV10, 0.35 (39%) in optB88-vdW and 0.16 (18%) in RPBE. On average rev-vdW-DF2 put the 7 from the gas 0.56 eV (77%) too low, the 5 splittings on the surface 0.29 eV (31%) too low and the 3 recombinations 0.28 eV (22%) too high. In rev-vdW-DF2, 29 differences between them of over 0.2 eV (0.87 on average) were 58% off, and 86% had the right sign. So rev-vdW-DF2 missed our pass mark (0.2 eV and 25%, with differences under 50% off and 85% right in sign). RPBE met it. Trends between faces are barely tested. No measured case had a halogen, a precursor or a large ligand, or was on Mo or a silicide.", "In all 26 whole reactions that were checked against tabulated enthalpies (of metal halides, carbonyls and RuO₄), all four methods put the way from the gaseous precursor to the film too far uphill, by a mean 1.6 to 1.9 eV a molecule (47% to 57% of the mean size). Their spread doesn't show this error, and how it's shared among the steps is unknown.", "A random 162 steps were searched again on PET-MAD alone, about three times as hard and from another seed. In rev-vdW-DF2 its top was over 0.1 eV lower (about 14% of a typical barrier) in 24, and that much higher in 11. Only 10 of the lower ones were converged saddles that lead to the products, and those were at most 0.5 eV lower.", "As a test of the program alone, VASP made r²SCAN+rVV10 single points on the same structures for 1099 steps of smaller fragments without spin. Its barriers differed from our DFT code's by a mean 0.004 eV (0.6% of their mean size), and by at most 0.03."], "outcome": "The top is a saddle that was converged on DFT's forces, with a negative curvature along its mode. DFT relaxations from its two sides gave the structures before and after it. Those could stop at 0.05 eV/Å, so either may be a shelf and no true minimum.", "top_above_the_reactants_eV": {"rev-vdW-DF2": 1.19, "r²SCAN+rVV10": 1.22, "optB88-vdW": 1.23, "RPBE": 1.21, "range": "0.04 eV, 3% of their mean size (0.04 eV without RPBE)"}, "reaction_energy_eV": {"rev-vdW-DF2": 0.1, "r²SCAN+rVV10": 0.09, "optB88-vdW": 0.13, "RPBE": 0.13, "range": "0.04 eV, 36% of their mean size (0.04 eV without RPBE)", "signs": "agree"}, "rates": {"about": "By transition-state theory, at kT/h over the highest in free energy of the top and the two sides, with no tunnelling, diffusion or count of equivalent paths. Where two fragments meet, a constant is per site, and is to be multiplied by both coverages. The adsorbate's atoms vibrate harmonically on a rigid slab, with imaginary modes and those under 50 cm⁻¹ raised to that, which understates the entropy of what is loosely bound.", "°C": [200, 300, 400], "forward": {"rev-vdW-DF2_zero_point_change_to_the_top_eV": -0.16, "rev-vdW-DF2_prefactor_over_the_top_at_300_°C_per_s": "7.5e+12", "log10_rate_constant_per_s": {"rev-vdW-DF2": [1.9, 3.8, 5.2], "r²SCAN+rVV10": [1.6, 3.6, 5.0], "optB88-vdW": [1.5, 3.5, 5.0], "RPBE": [1.7, 3.7, 5.1], "range": [0.4, 0.3, 0.2], "range_without_RPBE": [0.4, 0.3, 0.2]}}, "backward": {"rev-vdW-DF2_zero_point_change_to_the_top_eV": -0.01, "rev-vdW-DF2_prefactor_over_the_top_at_300_°C_per_s": "8.7e+12", "log10_rate_constant_per_s": {"rev-vdW-DF2": [1.4, 3.4, 4.9], "r²SCAN+rVV10": [0.9, 3.0, 4.5], "optB88-vdW": [1.4, 3.4, 4.9], "RPBE": [1.5, 3.6, 5.0], "range": [0.6, 0.6, 0.5], "range_without_RPBE": [0.5, 0.4, 0.4]}}}, "in_rev-vdW-DF2": {"apart": {"MoO(NH)Cl2*": "Mo to 4 Mo; Cl to 1 Mo (×2); N to 1 Mo; O to 1 Mo", "MoONCl2*": "Mo to 4 Mo; Cl to 1 Mo (×2); N to 1 Mo; O to 1 Mo", "H*": "H to 4 Mo"}, "along_the_path": {"before": {"eV_against_the_top_on_the_structures_mesh": -1.19, "parting_N4–H5_Å": 1.02, "bonded": "Mo to 4 Mo; Cl to 1 Mo (×2); N to 1 Mo; O to 1 Mo"}, "top": {"eV_against_the_top_on_the_structures_mesh": 0.0, "parting_N4–H5_Å": 1.44, "bonded": "Mo to 4 Mo; Cl to 1 Mo (×2); N to 1 Mo; H to 1 Mo; O to 1 Mo"}, "after": {"eV_against_the_top_on_the_structures_mesh": -1.03, "parting_N4–H5_Å": 2.9, "bonded": "Mo to 4 Mo; Cl to 1 Mo (×2); N to 1 Mo; H to 5 Mo; O to 1 Mo"}}, "at_the_top": {"bonds_to_the_slab_Å": {"Mo1–Mo(s)": [2.71, 2.72, 2.9, 3.08], "Cl2–Mo(s)": [2.46], "Cl3–Mo(s)": [2.46], "N4–Mo(s)": [2.05], "H5–Mo(s)": [1.89], "O6–Mo(s)": [1.92]}, "own_bonds_Å": {"Mo1–Cl2": 2.5, "Mo1–Cl3": 2.61, "Mo1–N4": 1.8, "Mo1–O6": 1.91}, "bader_charge_e": -1.68, "bader_charges_e": {"Mo1": 1.41, "Cl2": -0.58, "Cl3": -0.59, "N4": -0.97, "H5": -0.0, "O6": -0.96}, "work_function_eV": {"clean": 4.15, "with_it": 4.83}, "d_band_centre_of_the_bonded_atoms_when_clean_eV": -0.3, "largest_move_of_a_slab_atom_Å": 0.23, "wavenumbers_cm-1": "1371i 97 103 127 152 165 193 214 247 254 286 332 394 471 589 639 740 1277", "structure_Å": "Mo1 0.00 0.00 1.74; Cl2 -1.89 1.57 2.24; Cl3 -1.87 -1.76 2.22; N4 1.26 1.29 1.81; H5 2.43 1.82 1.17; O6 1.17 -1.51 1.79; Mo(s) 1.25 1.37 -0.24; Mo(s) -1.74 -1.60 -0.24; Mo(s) -1.68 1.33 -0.20; Mo(s) 1.15 -1.61 -0.13"}}, "run_times": ["a search for a fragment's poses with the learned potential PET-MAD (114 atoms): 1,158 s on 16 vCPUs (AMD EPYC).", "a search for a step's saddles with the learned potential PET-MAD (114 atoms): 630 s on 16 vCPUs (AMD EPYC).", "rev-vdW-DF2 search for a saddle and its ends in our DFT code, with the learned potential PET-MAD choosing the steps (114 atoms): 995 s on 16 vCPUs (AMD EPYC).", "rev-vdW-DF2 relaxation of a slab in our DFT code (108 atoms): 56 s on 16 vCPUs (AMD EPYC).", "rev-vdW-DF2 single point on a slab in our DFT code, with a search for lower electronic states, 3 runs (108 to 114 atoms): 35 to 783 s each on 16 vCPUs (AMD EPYC, Intel Xeon).", "r²SCAN+rVV10 single point on a slab in our DFT code, with a search for lower electronic states, 2 runs (108 to 114 atoms): 166 to 332 s each on 16 vCPUs (AMD EPYC, Intel Xeon).", "optB88-vdW single point on a slab in our DFT code, with a search for lower electronic states, 2 runs (108 to 114 atoms): 69 to 247 s each on 16 vCPUs (AMD EPYC, Intel Xeon).", "RPBE single point on a slab in our DFT code, with a search for lower electronic states, 2 runs (108 to 114 atoms): 161 to 180 s each on 16 vCPUs (Intel Xeon).", "searches for saddles and their ends with a learned potential, and not DFT (114 atoms): 21 s on one shared H100.", "rev-vdW-DF2 force constants of an adsorbate by finite differences in our DFT code (114 atoms): 1,303 s on 16 vCPUs (Intel Xeon)."]}